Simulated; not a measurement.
{"formula": "GaAlF4", "space_group": "C2/m", "property": "relaxed structure and formation energy", "method": {"name": "r²SCAN+rVV10", "program": "dft", "known_error": "On layered crystals in our tests, it missed measured formation enthalpies by 0.08 eV per atom and volumes by 1.9% on average; but in 131 F-rich crystals, r²SCAN+rVV10, mostly without a U, made every volume smaller than the measured one, by 6% on average. Its competing phases and elements may have used any of our builds. Put on one zero, their energies agreed within 0.13 meV per atom in nine of ten, but about one magnetic run in fifty ended in another state."}, "notes": ["DFT took every step of the relaxation. No distortion of lower symmetry was looked for, except any that an order of spins or orbitals brings, so the crystal may be unstable against one.", "The hull is built from a list of measured and predicted phases of these elements, in the same method. Most of those were relaxed by a learned potential and then loosely by DFT, which in a few left the potential's cell as it was.", "A label such as F1 counts that element's sites, in the structure's order.", "The formation energy is relative to α-Ga, fcc Al and F₂ molecules.", "The gap of a halide in r²SCAN+rVV10 is typically 25 to 35% too narrow, by our tests."], "caution": "Some of these results are doubtful; see the notes after them.", "structure": {"cell": {"a": 7.101, "b": 6.999, "c": 6.988, "beta": 115.87}, "sites": [["Ga", "4i", 0.2404, 0, 0.4446], ["Al", "4e", 0.25, 0.25, 0], ["F", "4g", 0, 0.2977, 0], ["F", "4i", 0.1719, 0, 0.9305], ["F", "8j", 0.1432, 0.3085, 0.725]], "relaxed_in": "r²SCAN+rVV10", "before_relaxation": {"source": "a calculated one from the Alexandria database", "space_group": "C2/m", "cell": {"a": 7.245, "b": 7.168, "c": 7.176, "beta": 114.8}, "sites": [["Ga", "4i", 0.2355, 0, 0.4367], ["Al", "4e", 0.25, 0.25, 0], ["F", "4g", 0, 0.2891, 0], ["F", "4i", 0.1835, 0, 0.9369], ["F", "8j", 0.1471, 0.3024, 0.7297]]}}, "values": {"formation_energy_eV_per_atom": -3.124, "energy_above_hull_meV_per_atom": 136, "cohesive_energy_eV_per_atom": 4.84, "band_gap_eV": 3.91, "gap_is_direct": false, "least_direct_gap_eV": 4.08, "density_g_per_cm3": 3.67, "volume_Å3_per_atom": 13.02, "magnetic_order": "none", "dimensions_of_bonding": 2, "is_polar": false, "nearest_neighbours_Å": {"Al–F": 1.78, "Ga–F": 2.18}, "neighbours": {"Ga": "2 F at 2.18 Å (76° apart) [3 more F at 2.96 to 2.99 Å]", "Al": "6 F (2 at 1.78, 2 at 1.81 and 2 at 1.84 Å) [AlF₆ octahedron]", "F1": "2 Al at 1.81 Å (159° apart)", "F2": "2 Al at 1.84 Å (145° apart)", "F3": "1 Al at 1.78 Å and 1 Ga at 2.18 Å (Al–F–Ga 130°)"}, "shortest_distances_of_other_pairs_Å": {"Ga–Ga": 3.42, "Al–Al": 3.5, "Ga–Al": 3.59}, "lowest_mixture_of_other_formulas": [{"formula": "AlF3", "space_group": "R-3c", "share_of_atoms": 0.667, "formation_energy_eV_per_atom": -3.908, "structure_is_from": "the Materials Project"}, {"formula": "GaF3", "space_group": "R-3c", "share_of_atoms": 0.222, "formation_energy_eV_per_atom": -2.944, "structure_is_from": "the Materials Project"}, {"formula": "Ga", "share_of_atoms": 0.111}], "energy_above_that_mixture_meV_per_atom": 136}, "notes_on_the_results": {"notes": ["Through its 6 F, Al shares corners with 4 Al (Al–F–Al 145 to 159°). That count leaves out Ga.", "The strongest bonds, judged by their lengths, form layers, and the shortest contact between those is F–F at 2.91 Å.", "Started from a learned potential's guess instead, DFT relaxes the crystal into another form, which isn't clearly lower.", "Another structure of this formula, one built by analogy with a form of TlAlF₄, in space group C2/c, lies 11 meV per atom below the crystal. That structure has a formation energy of −3.135 eV per atom and 12.4 Å³ per atom, and is listed with 12 atoms in its primitive cell. On its own mesh of k-points, that structure's gap is 3.9 eV in r²SCAN+rVV10.", "No moments survive from a start with parallel spins.", "The band gap is indirect, from Γ to the zone-boundary point k = (0, 1, 0). The least direct gap lies at the zone-boundary point k = (0, 0, 0.5). Here k is in the reciprocal axes of the conventional cell."]}, "run_times": {"relaxation_and_ground_state": ["The learned potential PET-MAD, first guess at the structure, which DFT may not use (12 atoms): 19 s on 4 vCPUs (AMD EPYC).", "r²SCAN+rVV10 single point, 2 runs (12 atoms, spin-polarised): 13 s (48 k-points) and 14 s (75 k-points) on 4 vCPUs (AMD EPYC).", "r²SCAN+rVV10 single point (12 atoms, 243 k-points): 7 s on 16 vCPUs (AMD EPYC).", "r²SCAN+rVV10 relaxation, 4 runs (12 atoms): from 5 s (48 k-points, 2 steps) to 12 s (48 k-points, 10 steps) on 16 vCPUs (AMD EPYC), summing to 29 s.", "r²SCAN+rVV10 relaxation, 2 runs (12 atoms, 36 k-points): 13 s (5 steps) and 13 s (6 steps) on 4 vCPUs (AMD EPYC).", "r²SCAN+rVV10 single point with band energies (12 atoms, 75 k-points, bands at 135 k-points): 7 s on 16 vCPUs (AMD EPYC).", "r²SCAN+rVV10 single point with band energies, 2 runs (12 atoms, 75 k-points): 8 s (bands at 26 k-points) and 8 s (bands at 15 k-points) on 4 vCPUs (AMD EPYC).", "Together these used 17 vCPU-minutes."]}}